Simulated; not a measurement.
{"fragment": "Mo(N(CH3)2)4", "formula": "MoC8H24N4", "covered_by": "N(CH3)2*, 6 in the cell, or 3.4 a nm²", "face": "Mo(110)", "about": "Part of a network of reactions for the thermal atomic layer deposition of Mo on itself. The slab was cut from the crystal at rev-vdW-DF2's lattice (a = 3.149 Å), and is 6.7 Å thick, with its lowest 50% of atoms held. In rev-vdW-DF2's tests of this slab with Cl, CO and an adatom, a finer k-mesh than the energies' moved an energy of adsorption by up to 0.03 eV (1.5%), a wider cell (where the site was the same) by 0.02 eV (0.8%), and more held layers by 0.02 eV (0.9%), where the percentages are of those energies' mean size. ", "method": "Plane-wave PAW DFT in our DFT code. rev-vdW-DF2 made the structures and vibrations, from starts that learned potentials proposed, and r²SCAN+rVV10, optB88-vdW and RPBE are single points on those structures. optB88-vdW is close kin to rev-vdW-DF2, so their agreement shows little. RPBE has no dispersion, so it binds large fragments too weakly, to the slab and to each other. A star marks what is adsorbed. Energies are electronic, with no zero-point energy unless they say so. PET-MAD ran with D3 dispersion. The slab is Mo100, with its lowest 50 atoms held, in a cell of 1.75 nm² by 30 Å, with a dipole correction. Its k-mesh is 2×2 shifted for structures and 3×3 for energies, which are extrapolated from a Gaussian smearing of 0.2 eV. Each energy had a search for lower electronic states. rev-vdW-DF2's also tested for a magnet, and the other methods have spin only where it found one. In a bond or a structure the slab's atoms are marked (s) and the layer's (l), and z is from the slab's highest atom under the layer alone. Atoms count as bonded within 1.22 times the sum of their covalent radii plus 0.1 Å, and hollows of different stacking aren't told apart. Wavenumbers are with the slab held still, so by the reduced mass the stretch of a bond to one of its atoms is too low, by up to about half where that atom is much the lighter. The layer is held still too, so the stretch of a heavy atom's bond to one of its light atoms can be several times too low. The layer's copies are spectators, and whatever the equation names is added to them. Every structure has that same count, which stay whole on the slab but are arranged anew, and its energy is taken against the layer alone, as its own search arranged it, which needn't be the lowest way. What is added can squeeze the spectators into the rest of a small cell, which can cost more than on a wide face at this coverage. Only a metal atom that is added, bare or in a complex, may bond to spectators, and not if one of its ligands is their like. Any other bond to one counts as another species, and so as another step. Whether such a layer would form, or last at a process's temperature, isn't tested here.", "the_layer_alone_in_rev-vdW-DF2": {"copies_by_their_bonds": {"N to 2 Mo": 4, "H to 1 Mo; N to 2 Mo": 2}}, "known_errors": ["Against 9 binding energies of H, O and small molecules on Ru, Rh and Ir, derived from measurements, the mean absolute error was 0.33 eV (29% of the mean size) in rev-vdW-DF2, 0.49 (43%) in r²SCAN+rVV10, 0.33 (29%) in optB88-vdW and 0.29 (25%) in RPBE. In rev-vdW-DF2, all of them were too strong. RPBE's error is mostly that of NH₃ and two alkanes, which it binds too weakly or not at all. In rev-vdW-DF2, 7 differences between them of over 0.2 eV (0.61 on average) were 25% off, and 100% had the right sign. So rev-vdW-DF2 missed our pass mark (0.2 eV and 25%, with differences under 50% off and 85% right in sign). Trends between faces are barely tested. No measured case had a halogen, a precursor or a large ligand, or was on Mo or a compound.", "In all 26 whole reactions that were checked against tabulated enthalpies (of metal halides, carbonyls and RuO₄), all four methods put the way from the gaseous precursor to the film too far uphill, by a mean 1.6 to 1.9 eV a molecule (47% to 57% of the mean size). Their spread doesn't show this error, and how it's shared among the steps is unknown.", "That check is of clean faces. Among spectators only two values were checked, water's binding among O on Ru and CO's barrier to burning among O on Rh (with 0.44 of a layer, against the measured 0.5), and the mean absolute error was 0.18 eV (20% of the mean size) in rev-vdW-DF2, 0.33 (37%) in r²SCAN+rVV10, 0.18 (21%) in optB88-vdW and 0.27 (30%) in RPBE. These are too few for a pass.", "A lower arrangement may exist. A fragment that is no step's reactant has seldom had such a start.", "Of 161 random states and tops on covered faces, a search twice as long from another seed found one lower by over 0.1 eV for 29 (18%), by 1.12 eV at most, and only a higher one for 25. It found one for 1 of the 2 that had none.", "In 14 random cases with no spin in the narrower cells, VASP's r²SCAN+rVV10 gave the saddles' heights over their two ends within 0.008 eV of this program's on average (1.0% of their mean size), and 0.04 eV at worst."], "search": "The learned potential PET-MAD relaxed 56 starts, and then 32 changes to the lowest. The starts brought the free molecule down onto the layer or into a hole in it, or took its poses from the clean face, so a lower form may lie behind a barrier. Another learned potential relaxed the lowest again. DFT relaxed 4 of the proposed structures.", "reaction": "Mo(N(CH3)2)4(g) → Mo(N(CH3)2)4*", "its_energy_eV": {"covered": {"rev-vdW-DF2": -0.87, "r²SCAN+rVV10": -1.27, "optB88-vdW": -0.92, "RPBE": 4.08, "range": "5.35 eV, 300% of their mean size (0.40 eV without RPBE)", "signs": "differ, but only by RPBE's"}, "clean": {"rev-vdW-DF2": -4.01, "r²SCAN+rVV10": -4.4, "optB88-vdW": -3.98, "RPBE": -0.48}}, "rise_from_the_clean_face_eV": {"rev-vdW-DF2": 3.14, "r²SCAN+rVV10": 3.13, "optB88-vdW": 3.06, "RPBE": 4.55, "range": "1.49 eV, 43% of their mean size (0.08 eV without RPBE)", "signs": "agree"}, "entrance": "PET-MAD pressed the molecule through the layer onto the slab and lifted it off in several ways, and DFT relaxed only the highest point of the lowest one or two, with the height of its centre held and springs that keep its bonds from stretching far, which can raise it. A point whose layer then moved by over 0.8 Å is passed over, so the easiest way in may be lower. It lay 5.4 Å from the slab, and at 0.66 eV against the free molecule in rev-vdW-DF2. It was still 1.5 Å above the layer there, so that energy probably comes from bending the molecule or rearranging the layer, which weren't told apart. It may be a real cost of getting ready to bind, or may be the search's. The layer moved by up to 0.4 Å in that relaxation, so a point further in may lie higher.", "in_rev-vdW-DF2": {"bonded": "Mo to 4 Mo; N to 1 Mo (×3)", "bonded_on_the_clean_face": "Mo to 4 Mo; N to 1 Mo (×3)", "bonds_to_the_slab_Å": {"Mo1–Mo(s)": [2.67, 2.78, 2.95, 3.01], "N6–Mo(s)": [2.22], "N15–Mo(s)": [2.18], "N24–Mo(s)": [2.22]}, "own_bonds_Å": {"Mo1–N6": 2.23, "C2–N6": 1.48, "N6–C7": 1.46, "Mo1–N15": 2.13, "C11–N15": 1.46, "N15–C16": 1.46, "Mo1–C20": 2.51, "Mo1–H21": 2.11, "C20–H21": 1.14, "Mo1–N24": 2.14, "C20–N24": 1.44, "N24–C25": 1.47, "Mo1–N33": 2.12, "C29–N33": 1.44, "N33–C34": 1.45}, "bader_charge_e": -0.95, "bader_charges_e": {"Mo1": 1.22, "C2": 0.32, "N6": -1.08, "C7": 0.25, "C11": 0.27, "N15": -1.08, "C16": 0.25, "C20": 0.3, "N24": -1.1, "C25": 0.33, "C29": 0.36, "N33": -1.04, "C34": 0.34}, "work_function_eV": {"the_layer_alone": 3.29, "with_it": 3.11}, "wavenumbers_cm-1": "65 70 98 109 119 138 152 162 170 173 187 194 207 209 228 238 245 253 266 270 272 287 292 298 310 318 325 346 353 368 374 411 433 443 470 504 519 527 538 899 914 922 932 988 1005 1009 1033 1038 1051 1061 1077 1082 1092 1097 1103 1115 1129 1129 1135 1158 1171 1187 1204 1284 1330 1338 1354 1357 1364 1372 1382 1385 1386 1401 1408 1418 1422 1424 1432 1435 1441 1441 1453 1470 1472 1484 1515 2513 2587 2731 2780 2784 2790 2796 2804 2806 2808 2826 2836 2883 2888 2888 2905 2914 2935 2949 2955 3007 3075 3101 3122", "to_the_nearest_spectators_Å": ["H23–H(l) 1.80", "H28–H(l) 1.88", "H23–H(l) 2.07"], "structure_Å": "Mo1 0.00 0.00 2.13; C2 -2.44 1.75 3.26; H3 -2.96 0.79 3.28; H4 -3.20 2.53 3.07; H5 -2.02 1.91 4.27; N6 -1.38 1.75 2.24; C7 -0.55 2.94 2.46; H8 0.49 2.78 2.10; H9 -0.95 3.84 1.91; H10 -0.51 3.24 3.52; C11 -0.88 -2.97 2.51; H12 -0.70 -3.08 3.60; H13 0.11 -3.18 2.02; H14 -1.60 -3.76 2.21; N15 -1.35 -1.65 2.11; C16 -2.75 -1.51 2.48; H17 -3.15 -0.57 2.03; H18 -2.92 -1.43 3.58; H19 -3.35 -2.37 2.11; C20 2.43 0.27 2.70; H21 1.75 1.14 2.41; H22 2.64 0.33 3.78; H23 3.33 0.51 2.11; N24 1.89 -1.00 2.29; C25 2.23 -2.02 3.30; H26 1.99 -1.64 4.31; H27 3.30 -2.27 3.25; H28 1.65 -2.93 3.14; C29 -0.75 -0.84 5.18; H30 -1.23 -1.69 4.69; H31 -1.54 -0.31 5.77; H32 -0.04 -1.26 5.94; N33 -0.10 0.04 4.25; C34 0.49 1.12 5.03; H35 -0.28 1.67 5.62; H36 1.23 0.74 5.77; H37 1.00 1.86 4.40; Mo(s) 1.75 -1.22 0.09; Mo(s) 0.87 1.29 -0.16; Mo(s) -0.98 -1.27 0.00; Mo(s) -1.78 1.34 0.10; H(l) 4.17 2.10 2.32; H(l) 2.21 -4.48 2.24; H(l) 4.92 -0.80 2.21"}, "doubts": ["Some of these results are doubtful; see the notes after them."], "notes_on_the_results": {"doubts": ["In rev-vdW-DF2 1 of 4 starts of Mo(N(CH3)2)4* on the clean face didn't stay as they were. The lowest of those became Mo(N(CH3)2)3* + N(CH3)2*, 0.15 eV above the given state, which may be short-lived."]}, "run_times": ["a search for a fragment's layers with the learned potential PET-MAD (217 atoms): 5,768 s on 16 vCPUs (AMD EPYC).", "anneals by molecular dynamics, and relaxations with a learned potential, and not DFT (154 atoms): 103 s on one shared H100.", "relaxations with a learned potential, and not DFT, 2 runs (154 to 191 atoms): 1 to 2 s each on one shared H100.", "rev-vdW-DF2 relaxation of a slab in our DFT code, 8 runs (154 to 191 atoms): 235 to 2,694 s each on 16 vCPUs (AMD EPYC, Intel Xeon).", "rev-vdW-DF2 single point on a slab in our DFT code, with a search for lower electronic states, 3 runs (154 atoms): 135 to 1,616 s each on 16 vCPUs (AMD EPYC, Intel Xeon).", "a search for a fragment's poses with the learned potential PET-MAD (137 atoms): 849 s on 16 vCPUs (AMD EPYC).", "a search for a fragment's poses among spectators with the learned potential PET-MAD (191 atoms): 2,242 s on 16 vCPUs (AMD EPYC).", "a run of our DFT code that needed more memory, 4 runs (154 to 191 atoms): 187 to 389 s each on 16 vCPUs (AMD EPYC, Intel Xeon).", "rev-vdW-DF2 single point on a slab in our DFT code, with a search for lower electronic states, 4 runs (154 to 191 atoms): 398 to 1,558 s each on 32 vCPUs (AMD EPYC, Intel Xeon).", "r²SCAN+rVV10 single point on a slab in our DFT code, with a search for lower electronic states, 4 runs (154 to 191 atoms): 398 to 734 s each on 16 vCPUs (AMD EPYC).", "optB88-vdW single point on a slab in our DFT code, with a search for lower electronic states, 4 runs (154 to 191 atoms): 161 to 262 s each on 16 vCPUs (AMD EPYC, Intel Xeon).", "RPBE single point on a slab in our DFT code, with a search for lower electronic states, 4 runs (154 to 191 atoms): 131 to 604 s each on 16 vCPUs (AMD EPYC, Intel Xeon).", "rev-vdW-DF2 force constants of an adsorbate by finite differences in our DFT code, 7 runs (191 atoms): 1,594 to 4,222 s each on 16 vCPUs (AMD EPYC, Intel Xeon).", "rev-vdW-DF2 relaxation with a molecule's height held in our DFT code, with the learned potential PET-MAD choosing the steps, 2 runs (191 atoms): 2,593 to 4,643 s each on 16 vCPUs (Intel Xeon)."]}